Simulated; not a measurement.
{"formula": "Rh4Zn5Ge", "space_group": "C2/m", "property": "optical response and colour of a metal", "method": {"name": "r²SCAN", "program": "dft", "known_error": "In our tests on 21 metals, its reflectance near 633 nm missed the measured one by 4 percentage points in the median, but by 19 to 28 in copper, TiN and AuAl₂, and in an earlier test by 38 in VN."}, "notes": ["The spectrum is that of independent particles, without local fields or spin–orbit coupling. The free electrons' damping isn't calculated, but taken as 0.1 eV. The transitions between bands are smeared by 0.1 eV, and their lifetimes, which would smooth peaks and dips, are left out.", "A reflectance is a flat surface's at normal incidence, and the colour is that of its mirror reflection in daylight. They and ε are means over polarisations. The film is free-standing and has that mean ε, and the sunlight is AM1.5G. The sphere is far smaller than the wavelength, and a value for a range is a mean over photon energy.", "The lowest plasmon is taken as the first energy at which ε₁ rises through zero with an ε₂ under 2, or under 5 if that zero is sharp. The strongest peak of energy loss can lie far higher. Over 8 eV ε₁ often grazes zero, so the plasmon can be many eV wide, and another zero could have counted. Its energy hasn't been tested against measurement."], "structure": {"cell": {"a": 13.804, "b": 4.036, "c": 5.249, "beta": 111.56}, "sites": [["Rh", "4i", 0.1923, 0, 0.6068], ["Rh", "4i", 0.4184, 0, 0.2051], ["Zn", "2a", 0, 0, 0], ["Zn", "4i", 0.2098, 0, 0.1134], ["Zn", "4i", 0.3851, 0, 0.6901], ["Ge", "2c", 0, 0, 0.5]], "relaxed_in": "r²SCAN", "starting_structure": "a calculated one from the Alexandria database"}, "values": {"unscreened_plasma_energy_of_free_electrons_eV": 4.73, "least_unscreened_plasma_energy_over_polarisations_eV": 3.48, "polarisation_of_plasmon_and_onset": "in the direction in which the crystal conducts best", "lowest_plasmon_eV": 16.05, "interband_onset_eV": null, "reflectance_percent": {"450 nm": 48, "550 nm": 53, "633 nm": 55, "650 nm": 55}, "permittivity_at_633_nm": {"ε1": -1.6, "ε2": 18}, "interband_ε2": {"0.5 eV": 47, "0.75 eV": 36, "1 eV": 26, "1.25 eV": 24, "1.5 eV": 21, "2 eV": 17, "3 eV": 11, "5 eV": 9.1}, "plasmonic_quality_−ε1/ε2_at_633_nm": 0.09, "colour_CIELAB": {"L*": 78, "a*": -1, "b*": 4, "C*": 4}, "sunlight_absorbed_by_an_opaque_piece_percent": 42, "daylight_through_a_10_nm_film_percent": 27, "width_of_hyperbolic_range_eV": 0.0, "absorption_of_a_small_sphere_in_water_um2_per_um3": {"400 to 700 nm": 18, "700 to 1350 nm": 5.6}, "mean_interband_ε2_from_800_to_2500_nm": 30}, "ground_state": {"method": "r²SCAN", "program": "dft", "energy_above_hull_meV_per_atom": 64, "magnetic_order": "none"}, "notes_on_the_results": {"notes": ["The free electrons' plasma energy is 4.73 eV (5.7 at 55° from c, 4.7 along b and 3.5 at 33° from a). The plasmon is given for light polarised in the direction in which the crystal conducts best. That polarisation's ε₁ first rises through zero at 3.71 eV, but with an ε₂ of 7.8 that is too damped to count as a plasmon. The lowest zero that is sharp, or has little loss, is the plasmon at 16.05 eV.", "Up to 8 eV, the mean ε₂ of the transitions between bands has a local peak of 10 at 5.3 eV. For light polarised in the direction in which the crystal conducts best, the ε₂ of the transitions between bands is already over 1 at 0.3 eV, the lowest energy that is looked at, so no onset is given. A clear window, in which it stays under 1 just above the plasmon, is looked for only where the plasmon lies under 5 eV.", "At 633 nm, by axis, ε is −6.7 + 17i at 43° from c, −0.53 + 18i along b and 2.4 + 20i at 21° from a. Depending on the polarisation, the reflectance runs from 52 to 60%, a contrast of 8 points.", "The absorption of a small sphere of it in water has no strong, clear peak between 0.5 and 5 eV, but rises to 40 μm² per μm³ by 5 eV. The sphere's plasmon needs ε₁ near −3.5 and a small ε₂.", "From 0.68 eV to 2.31 eV, ε₁ is negative for one polarisation and positive for another, and that is the widest of several such stretches. But to count as hyperbolic it has to be larger in size than ε₂ in both, and no such range is 0.05 eV wide. Within that stretch it comes nearest at 1.52 eV, where ε is −10 + 20i at 38° from c and 6.0 + 22i at 16° from a."]}, "run_times": {"this_property": ["r²SCAN single point with independent-particle optics (10 atoms, 480 k-points, 240-point k-mesh for the optics, 135 bands, k·p interpolation between the k-points): 39 s on 16 vCPUs (AMD EPYC)."]}}